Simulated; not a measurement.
{"formula": "NiS", "space_group": "R3m", "property": "relaxed structure and ground state", "method": {"name": "HSEsol", "program": "dft", "in_general": "The crystal is relaxed with density functional theory in a plane-wave PAW code, using HSEsol, a hybrid of PBEsol with a quarter of exact exchange at short range, with spin. DFT starts from a learned potential's guess (PET-MAD or PET-OMat) where that lies near the starting structure, and from the starting structure too where the guess goes far. A few collinear magnetic orders are tried wherever a moment survives, and the relaxation keeps the starting symmetry unless such an order lowers it. All this is at 0 K, for perfectly ordered crystals, without zero-point energy, spin–orbit coupling, a Hubbard U or long-range dispersion forces. Here r²SCAN relaxes each crystal first and searches its magnetic orders. HSEsol then relaxes it again on a coarser k-mesh, and its energy is corrected to the usual mesh by the change that r²SCAN shows between the two. In HSE06, where we tested it, that leaves an error of about 2 meV per atom in an insulator, and up to 20 in a metal. Where both functionals give a crystal no moments and a gap of over 0.15 eV, and r²SCAN shows that the coarser mesh displaces its structure, that is corrected in the same way.", "caveats": ["Elemental Ni's magnetic order and energy are in doubt, since its d orbitals have several states. In our tests in HSE06, a ferromagnet of lower symmetry lay 0.05 eV per atom below the cubic one that was compared.", "HSEsol keeps HSE06's screening length, which HSE06's authors chose partly by its agreement with 13 solids' measured band gaps."]}, "notes": ["HSEsol began from r²SCAN's result, and ran on a coarser k-mesh. Its energy is corrected to the usual mesh by the change that r²SCAN shows between the two, which in a metal leaves it uncertain by 5 to 20 meV per atom.", "Elemental Ni's magnetic order and energy are in doubt, since its d orbitals have several states. In our tests in HSE06, a ferromagnet of lower symmetry lay 0.05 eV per atom below the cubic one that was compared."], "structure": {"cell": {"a": 9.685, "c": 3.122}, "sites": [["Ni", "9b", 0.0865, 0.9135, 0], ["S", "9b", 0.221, 0.779, 0.1474]], "relaxed_in": "HSEsol", "starting_structure": "a measured one from the Crystallography Open Database", "before_relaxation": {"space_group": "R3m", "cell": {"a": 9.607, "c": 3.143}, "sites": [["Ni", "9b", 0.0877, 0.9123, 0], ["S", "9b", 0.2211, 0.7789, 0.1421]]}}, "values": {"volume_Å3_per_atom": 14.09, "density_g_per_cm3": 5.35, "formation_energy_eV_per_atom": -0.602, "band_gap_eV": 0.0, "magnetic_order": "ferrimagnetic", "net_spin_moment_μB_per_formula_unit": 0.04, "largest_atomic_spin_moment_μB": 1.11}, "measured": ["Measured at an unlisted temperature: a = 9.607 Å and c = 3.143 Å (Grice and Ferguson, The Canadian Mineralogist 12, 248, 1974; COD 9004078). The relaxed volume is 0.9% larger. In the measured cell, the relaxed fractional coordinates put every atom within 0.03 Å of its measured place."], "notes_on_the_results": {"notes": ["Relaxed NiS: space group R3m, 6 atoms in the primitive cell, 14.09 Å³ per atom, 5.35 g/cm³", "Neighbours: Ni has 5 S (2 at 2.28, 1 at 2.30 and 2 at 2.36 Å) and 2 Ni at 2.51 Å. S has 5 Ni (2 at 2.28, 1 at 2.30 and 2 at 2.36 Å).", "Formation energy: −0.602 eV per atom, from ferromagnetic fcc Ni (space group Fm-3m) and orthorhombic S₈ (space group Fddd).", "Magnetism: ferrimagnetic, with a net moment of 0.04 μB per formula unit (μ₀M = 0.016 T). Spins are parallel out to 2.51 Å, and opposed in all of the Ni–Ni pairs at 3.12 Å and in all at 3.78 Å. The moments within atomic spheres, whose radii are about 0.4 of each atom's shortest bond and so grow with it, are Ni 1.11 and −1.06 μB. r²SCAN searched the magnetic orders from seven collinear starts, and its best with opposed spins was then relaxed in HSEsol, as were parallel spins. In HSEsol it lies 221 meV per Ni below them, give or take 40 on these k-meshes. In r²SCAN itself, the best order with opposed spins lies 4.7 meV per Ni below parallel spins.", "r²SCAN had relaxed the crystal to 13.87 Å³ per atom.", "Band gap (HSEsol): none, so it is a metal."], "on_the_method": {"caveats": ["Its ground state is ferrimagnetic by opposed spins, unequal in size or number, on sites that are all alike in the starting structure."]}}, "run_times": {"this_calculation": ["r²SCAN single point, 10 runs: from 6 s (6 atoms, 432 k-points, light settings) to 24 s (12 atoms, 80 k-points, spin-polarised) on 4 vCPUs, summing to 2.4 min.", "r²SCAN single point, 7 runs (12 atoms, spin-polarised): from 14 s (216 k-points, light settings) to 46 s (475 k-points) on 16 vCPUs, summing to 2.6 min.", "r²SCAN relaxation (6 atoms, 540 k-points, 6 steps): 15 s on 4 vCPUs (AMD EPYC).", "r²SCAN relaxation (12 atoms, 224 k-points, spin-polarised, 6 steps): 24 s on 16 vCPUs (AMD EPYC).", "r²SCAN single point (12 atoms, 216 k-points, spin-polarised, light settings): 2.6 min on 16 vCPUs (Intel Xeon).", "r²SCAN+U single point, 9 runs: from 6 s (6 atoms, 432 k-points, light settings) to 23 s (6 atoms, 1,280 k-points, spin-polarised) on 4 vCPUs (AMD EPYC), summing to 1.7 min.", "r²SCAN+U single point, 7 runs (12 atoms, spin-polarised): from 7 s to 45 s (both of those: 216 k-points, light settings) on 16 vCPUs, summing to 2.5 min.", "r²SCAN+U search for the lowest filling of the orbitals, 2 runs (spin-polarised, light settings): 12 s (6 atoms, 45 k-points) and 14 s (12 atoms, 3×3×3 k-mesh) on 4 vCPUs (AMD EPYC).", "HSEsol single point, 8 runs: from 37 s (6 atoms, 160 k-points) to 98 min (12 atoms, 80 k-points, spin-polarised) on 16 vCPUs, summing to 7.3 h.", "PBEsol+U single point, 3 runs (12 atoms, 3×3×3 k-mesh, spin-polarised): 5 s each on 4 vCPUs (AMD EPYC), summing to 15 s.", "PBEsol+U search for the lowest filling of the orbitals (12 atoms, 3×3×3 k-mesh, spin-polarised, light settings): 10 s on 4 vCPUs (AMD EPYC).", "HSEsol relaxation, unfinished, 2 runs (12 atoms, 80 k-points, spin-polarised): 5.0 h each on 16 vCPUs (Intel Xeon).", "HSEsol relaxation, 2 runs (12 atoms, 80 k-points, spin-polarised): 2.1 h (6 steps) and 4.7 h (7 steps) on 16 vCPUs.", "Together these used 387 vCPU-hours."]}}